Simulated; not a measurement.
{"material": "amorphous SiO₂/largely crystalline HfO₂ with an oxide layer of 50% Cs and 50% Hg", "family": "dipole layers between amorphous silica and largely crystalline hafnia", "design": {"dopant": "Hg", "codopant": "Cs", "share": 50}, "added_cations_1e14_per_cm2": {"Cs": 3.63, "Hg": 3.63}, "method": "Learned potentials made this structure. NEP89 quenched the two films, and PET-MAD relaxed them, and then, with every mass set to 25 u, melted the middle of the stack at 5000 K, held it at 3200 K for 4.5 ps, cooled it to 1400 K in 9 ps and then to 100 K, and relaxed it. r²SCAN at 500 eV (PAW, Γ point, dipole correction) then relaxed it for up to 12 steps, towards 0.12 eV/Å. Atoms tagged 0 stayed where the potentials put them, and those tagged 2 moved as one body. The undoped stacks' and crystalline oxides' values were calculated beforehand in the DFT code, with the same PAW files. A threshold shift is the vacuum step of a blank, which is the same stack with a layer of HfO₂, less this stack's.", "check_against_measurements": "This method missed its check: for six elements, differences between mean shifts were 0.32 V off, where 0.25 was allowed and predicting no change gives 0.44. That supports a large change's direction, and not its size. The other quantities are unchecked. No measured shift was compared for Cs. No measured shift was compared for Hg.", "limits": "There is no silicon channel, gate metal or fixed charge, and the layer was put at the interface by hand. The potentials have no explicit long-range electrostatics. PET-MAD's energies favour large dipoles more than r²SCAN's do, so it probably exaggerates differences between layers. The slab's free faces can set its gap. The melt's height is fixed by an assumed volume for each oxide, which the added thickness mostly repeats.", "note": "This is one small glass. Its step scatters from glass to glass by 0.6 to 1.2 V, depending on the layer, so only the mean of many is a prediction. A state's shares are as the DFT code divides it among the atoms, and another division would give other shares.", "zero_of_the_shifts": "The blank only adds HfO₂ to HfO₂, which should shift nothing, yet its vacuum step lies 0.26 ± 0.05 V from that of the stack with no layer, for an unknown cause. So the zero of these shifts is unsure by about that much, and those from the blank were mostly more negative than the measured ones.", "threshold_shift_of_all_cells_V": {"mean": -1.656, "standard_error": 0.107, "cells": 99, "mean_from_the_stack_with_no_layer": -1.392}, "r2SCAN": {"vacuum_step_hafnia_less_silica_eV": -0.833, "slab_gap_eV": 2.761, "highest_filled_state_shares": {"O": 0.94, "Si": 0.05, "Hf": 0.0, "Hg": 0.0, "Cs": 0.01}, "lowest_empty_state_shares": {"O": 0.53, "Si": 0.01, "Hf": 0.06, "Hg": 0.37, "Cs": 0.04}, "threshold_shift_V": -1.072, "largest_force_left_eV_per_angstrom": 0.052, "dopants": {"Cs": {"effective_coordination_number": 5.21, "oxygen_bond_angstrom": 3.066, "share_of_its_oxygens_on_Si": 0.6, "share_of_its_oxygens_on_Hf": 0.4}, "Hg": {"effective_coordination_number": 2.02, "oxygen_bond_angstrom": 1.999, "share_of_its_oxygens_on_Si": 0.29, "share_of_its_oxygens_on_Hf": 0.57}}, "Si_O_Si_bridges": 46, "oxygens_on_one_Si": 4, "O_O_bonds": 0}, "structure_from_the_learned_potentials": {"cell_angstrom": [10.5, 10.5, 30.0], "elements": "O O O O O Si O Si O O O O Si O Si O Si O Si O O O O Si O Si Si Si O Si O O O Si O Si Si O Si Si O O Si O O Si O Si O O O O O O O Si Si O O O O Si O O O O O O Si O O Si O Hf O O O O Hf Hf O O Hf O O Hf O O Hf O Hf O O O O O Hf O Hf O O O O O O O Hf O O O Hf Hf Hf O O Hf O Hf Hf O O O Hf Hf Hf O O O O O O Hf Hf Hf O O Hf O O O O O O Hf O O Hg Cs Hg O O Cs O Cs Hg Hg O Cs", "tags": "00010111010101100110000000010110111000000010110111001100010111111011110112222121121122112121222212112222122121122112121222111122211211121111121211111111111111", "positions_angstrom": [[1.98, 3.914, 7.997], [7.871, 2.614, 8.115], [5.545, 5.747, 6.619], [4.914, 7.754, 10.178], [4.013, 0.08, 6.039], [2.238, 2.173, 11.389], [3.447, 5.477, 10.366], [0.67, 4.651, 11.732], [9.98, 6.447, 5.238], [8.394, 2.736, 12.877], [4.756, 4.007, 8.387], [5.452, 1.18, 11.618], [0.583, 4.335, 8.727], [6.727, 9.62, 10.185], [4.077, 8.591, 11.292], [0.914, 9.46, 8.977], [7.845, 2.907, 6.5], [0.998, 3.092, 11.864], [2.114, 10.42, 9.561], [8.814, 4.104, 5.979], [8.344, 1.584, 5.665], [6.611, 7.559, 8.296], [1.002, 4.284, 5.584], [5.262, 9.753, 6.655], [1.362, 9.98, 6.463], [8.335, 0.04, 6.187], [10.143, 5.045, 6.078], [8.761, 1.345, 12.096], [5.351, 8.254, 6.032], [5.669, 4.454, 12.36], [10.16, 0.742, 12.625], [2.798, 0.661, 8.291], [9.808, 5.028, 12.494], [6.306, 10.312, 11.63], [3.134, 1.789, 12.68], [9.176, 7.733, 5.876], [5.084, 4.227, 6.817], [10.095, 8.07, 7.173], [2.203, 3.553, 6.409], [0.196, 9.522, 7.528], [6.27, 3.27, 6.249], [4.989, 9.603, 8.242], [4.75, 1.671, 13.046], [9.394, 0.018, 7.442], [8.668, 1.61, 10.5], [4.214, 4.099, 9.892], [2.123, 1.965, 6.104], [3.237, 5.993, 11.898], [7.672, 0.118, 12.428], [5.534, 4.042, 10.818], [6.756, 10.362, 6.526], [8.835, 9.25, 5.258], [3.101, 7.6, 12.079], [5.219, 9.228, 12.262], [10.26, 2.956, 8.9], [2.582, 0.539, 6.692], [6.294, 7.138, 6.749], [3.197, 9.629, 10.453], [7.734, 7.048, 6.068], [4.538, 5.567, 12.76], [8.386, 4.287, 10.205], [8.481, 4.325, 13.14], [7.116, 5.088, 12.657], [1.86, 5.435, 12.522], [1.522, 0.975, 10.598], [10.331, 5.324, 7.68], [3.202, 2.913, 10.313], [0.732, 5.11, 10.161], [8.71, 2.938, 9.496], [5.33, 3.198, 13.314], [3.7, 4.014, 6.001], [5.84, 8.653, 9.219], [1.478, 0.389, 17.38], [1.862, 7.357, 23.235], [5.36, 0.674, 24.762], [0.112, 0.987, 22.936], [5.359, 3.481, 24.7], [4.051, 7.717, 18.841], [8.863, 2.107, 23.23], [8.947, 1.078, 19.576], [8.811, 0.012, 17.871], [1.86, 0.674, 24.758], [5.361, 6.135, 18.851], [9.785, 5.204, 17.754], [5.364, 8.734, 24.709], [5.363, 7.358, 23.239], [7.182, 7.491, 18.993], [7.15, 2.035, 19.26], [3.613, 10.022, 24.334], [1.762, 4.847, 20.501], [0.114, 10.024, 24.332], [1.811, 2.271, 21.075], [3.612, 0.988, 22.942], [8.863, 5.921, 24.76], [5.358, 5.92, 24.762], [7.116, 8.766, 22.757], [1.845, 1.248, 19.161], [0.112, 6.24, 22.94], [8.761, 6.168, 19.133], [3.303, 10.471, 19.735], [1.861, 5.92, 24.756], [3.612, 6.241, 22.94], [1.858, 3.481, 24.695], [7.112, 6.242, 22.947], [5.505, 6.171, 16.808], [3.606, 3.51, 22.745], [0.11, 4.77, 24.325], [5.7, 9.948, 20.215], [0.112, 8.761, 22.754], [8.988, 4.814, 20.597], [0.21, 3.695, 20.699], [3.608, 4.771, 24.326], [5.361, 2.106, 23.233], [8.873, 2.361, 21.174], [5.397, 7.546, 21.148], [7.113, 10.024, 24.338], [5.308, 2.383, 21.021], [1.861, 2.106, 23.226], [7.107, 8.633, 20.64], [1.865, 8.732, 24.704], [8.861, 3.482, 24.699], [0.107, 3.512, 22.742], [3.768, 8.677, 20.5], [5.148, 1.145, 19.327], [0.002, 8.679, 20.655], [8.553, 4.736, 14.719], [7.11, 3.515, 22.747], [7.112, 0.992, 22.949], [8.864, 8.733, 24.712], [10.236, 7.903, 18.753], [3.825, 4.92, 18.712], [7.11, 4.771, 24.331], [7.067, 3.684, 20.558], [3.582, 3.916, 20.445], [8.903, 7.422, 21.063], [8.867, 0.675, 24.76], [10.462, 9.591, 17.512], [0.397, 10.369, 19.699], [5.401, 4.895, 20.685], [7.155, 4.899, 18.852], [3.509, 2.42, 18.98], [3.621, 8.764, 22.752], [1.871, 7.969, 21.004], [8.863, 7.36, 23.24], [0.038, 2.41, 19.094], [5.383, 0.915, 17.39], [7.073, 1.329, 16.332], [4.301, 9.119, 15.843], [7.007, 5.502, 15.743], [8.65, 9.971, 20.718], [8.928, 1.814, 15.696], [3.827, 3.153, 16.051], [5.006, 0.857, 14.354], [8.856, 7.023, 10.26], [10.241, 10.088, 14.216], [9.39, 3.458, 16.772], [10.462, 8.812, 15.719], [1.846, 6.307, 17.146]]}, "structure_after_r2SCAN": {"cell_angstrom": [10.5, 10.5, 30.0], "elements": "O O O O O Si O Si O O O O Si O Si O Si O Si O O O O Si O Si Si Si O Si O O O Si O Si Si O Si Si O O Si O O Si O Si O O O O O O O Si Si O O O O Si O O O O O O Si O O Si O Hf O O O O Hf Hf O O Hf O O Hf O O Hf O Hf O O O O O Hf O Hf O O O O O O O Hf O O O Hf Hf Hf O O Hf O Hf Hf O O O Hf Hf Hf O O O O O O Hf Hf Hf O O Hf O O O O O O Hf O O Hg Cs Hg O O Cs O Cs Hg Hg O Cs", "tags": "00010111010101100110000000010110111000000010110111001100010111111011110112222121121122112121222212112222122121122112121222111122211211121111121211111111111111", "positions_angstrom": [[1.98, 3.914, 7.997], [7.871, 2.614, 8.115], [5.545, 5.747, 6.619], [4.884, 7.743, 10.141], [4.013, 0.08, 6.039], [2.226, 2.16, 11.377], [3.476, 5.467, 10.36], [0.666, 4.63, 11.727], [9.98, 6.447, 5.238], [8.434, 2.66, 12.845], [4.756, 4.007, 8.387], [5.427, 1.133, 11.58], [0.583, 4.335, 8.727], [6.732, 9.592, 10.176], [4.069, 8.568, 11.274], [0.914, 9.46, 8.977], [7.845, 2.907, 6.5], [0.986, 3.071, 11.867], [2.111, 10.418, 9.56], [8.814, 4.104, 5.979], [8.344, 1.584, 5.665], [6.611, 7.559, 8.296], [1.002, 4.284, 5.584], [5.262, 9.753, 6.655], [1.362, 9.98, 6.463], [8.335, 0.04, 6.187], [10.143, 5.045, 6.078], [8.785, 1.264, 12.082], [5.351, 8.254, 6.032], [5.668, 4.374, 12.402], [10.159, 0.619, 12.627], [2.798, 0.661, 8.291], [9.804, 4.998, 12.493], [6.3, 10.278, 11.617], [3.113, 1.746, 12.659], [9.176, 7.733, 5.876], [5.084, 4.227, 6.817], [10.095, 8.07, 7.173], [2.203, 3.553, 6.409], [0.196, 9.522, 7.528], [6.27, 3.27, 6.249], [4.989, 9.603, 8.242], [4.723, 1.59, 13.018], [9.394, 0.018, 7.442], [8.695, 1.552, 10.484], [4.23, 4.08, 9.899], [2.123, 1.965, 6.104], [3.256, 5.956, 11.896], [7.659, 0.077, 12.419], [5.534, 3.994, 10.848], [6.756, 10.362, 6.526], [8.835, 9.25, 5.258], [3.122, 7.563, 12.078], [5.233, 9.172, 12.237], [10.26, 2.956, 8.9], [2.582, 0.539, 6.692], [6.294, 7.138, 6.749], [3.178, 9.623, 10.47], [7.734, 7.048, 6.068], [4.544, 5.511, 12.773], [8.386, 4.233, 10.232], [8.514, 4.236, 13.151], [7.117, 4.99, 12.735], [1.867, 5.41, 12.497], [1.499, 0.977, 10.575], [10.331, 5.324, 7.68], [3.193, 2.911, 10.311], [0.732, 5.102, 10.16], [8.718, 2.897, 9.504], [5.309, 3.106, 13.333], [3.7, 4.014, 6.001], [5.834, 8.645, 9.21], [1.596, -0.368, 17.33], [1.946, 6.579, 23.188], [5.444, -0.104, 24.716], [0.196, 0.209, 22.89], [5.443, 2.703, 24.654], [4.092, 7.01, 18.83], [8.947, 1.329, 23.184], [9.046, 0.363, 19.503], [8.966, -0.577, 17.726], [1.944, -0.104, 24.711], [5.411, 5.432, 18.942], [9.891, 4.511, 17.74], [5.447, 7.956, 24.662], [5.447, 6.58, 23.193], [7.262, 6.785, 18.948], [7.228, 1.299, 19.217], [3.697, 9.244, 24.288], [1.845, 4.093, 20.534], [0.198, 9.246, 24.286], [1.893, 1.51, 21.027], [3.695, 0.21, 22.896], [8.946, 5.143, 24.714], [5.441, 5.142, 24.716], [7.2, 7.988, 22.711], [1.927, 0.514, 19.108], [0.196, 5.462, 22.894], [8.825, 5.447, 19.112], [3.378, 9.747, 19.7], [1.944, 5.142, 24.709], [3.695, 5.463, 22.894], [1.942, 2.703, 24.649], [7.195, 5.464, 22.901], [5.467, 5.47, 16.877], [3.689, 2.732, 22.699], [0.193, 3.992, 24.278], [5.752, 9.201, 20.228], [0.195, 7.983, 22.708], [9.072, 4.063, 20.554], [0.29, 2.947, 20.66], [3.692, 3.993, 24.28], [5.444, 1.328, 23.187], [8.972, 1.599, 21.124], [5.473, 6.755, 21.069], [7.197, 9.246, 24.292], [5.396, 1.596, 20.99], [1.944, 1.328, 23.18], [7.182, 7.899, 20.604], [1.949, 7.954, 24.657], [8.944, 2.704, 24.652], [0.191, 2.734, 22.695], [3.84, 7.961, 20.478], [5.213, 0.386, 19.303], [0.078, 7.95, 20.585], [8.659, 4.539, 14.742], [7.194, 2.737, 22.701], [7.196, 0.214, 22.902], [8.947, 7.955, 24.666], [10.282, 7.208, 18.674], [3.872, 4.227, 18.772], [7.194, 3.993, 24.285], [7.156, 2.928, 20.523], [3.652, 3.143, 20.455], [8.987, 6.674, 21.008], [8.95, -0.103, 24.713], [10.545, 8.888, 17.408], [0.476, 9.659, 19.66], [5.485, 4.108, 20.703], [7.214, 4.191, 18.848], [3.603, 1.686, 18.948], [3.704, 7.986, 22.706], [1.939, 7.242, 20.947], [8.947, 6.582, 23.194], [0.135, 1.701, 19.022], [5.489, 0.143, 17.361], [7.112, 0.73, 16.32], [4.285, 8.68, 15.541], [7.038, 5.025, 15.817], [8.717, 9.224, 20.599], [8.84, 1.343, 15.5], [3.887, 2.627, 16.167], [4.96, 0.685, 14.268], [8.817, 6.982, 10.322], [10.193, 9.846, 14.154], [9.399, 2.878, 16.661], [10.433, 8.425, 15.526], [1.998, 5.691, 17.227]]}, "run_times": ["melt and quench of 2 cells with the learned potential PET-MAD, 64 runs (158 atoms): 2,548 to 8,130 s each on 4 vCPUs (AMD EPYC, Intel Xeon).", "r²SCAN relaxation, 119 runs (158 atoms): 164 to 1,508 s each on 16 vCPUs (AMD EPYC, Intel Xeon).", "HSE06 single point, 3 runs (158 atoms): 474 to 675 s each on 16 vCPUs (AMD EPYC)."]}